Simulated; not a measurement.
{"kind": "a ferroelectric domain wall in a random alloy", "material": "Zn₀.₈₃₃Mg₀.₁₆₇O", "phase": "wurtzite (P6₃mc), whose non-polar parent has flat hexagonal layers. That phase is assumed, and needn't be the stable one, nor switch in practice", "condition": "on its own relaxed lattice", "wall": "180° wall on (21-30), an IDB* with a kink every 2½ cells, whose step moves those kinks", "method": "Plane-wave PAW DFT at 0 K, with no applied field and no zero-point energy, in the DFT code, whose builds are named with the runs below. The main method is r²SCAN+rVV10, on whose forces the structures were relaxed. The periodic cell has 216 sites and two walls, and is 29 Å long. It holds one random arrangement (number 1), with the guests spread evenly over the planes, and its lattice is the single domain's, relaxed in the host's shape. The wall's energy is the mean of four walls, from two cells in which the domains have changed places, so that the alloy's local preference for either domain cancels. One wall was then put at four places, 1.1 Å apart, which climbing elastic bands join. The learned potential PET-MAD proposed starts and steps. It relaxed 6 shaken copies of each single domain, 11 of each place of the wall and several starting paths for each band, and DFT tried the lowest. A copy of a single domain in which a row had reversed wasn't counted, though in a rich alloy one can be lower. The values in r²SCAN, PBEsol, LDA and HSE06 are single points on the main method's structures, stretched as each one's lattice of the pure host is, which tend to agree better than separate relaxations would. In a rich alloy the pure host's stretch leaves the other methods under stress. The DFT code's energies are on a shifted 2×2×1 k-mesh, at a cutoff of 540 eV (510 in HSE06). Its search for lower electronic states was on for each of those points, which were closed shells, without spin. Each step reverses only two columns, so its barrier goes by the few cations in those, and no mean is given.", "numerical_checks": "One arrangement in a small cell is only a sample. Along one series of AlScN the wall's energy strayed from a smooth trend by up to about 20%. Barriers hold only for the cell that is named, since in AlN eight lone defects' effects on one changed by 100% of their mean size, on average, in a cell of twice the area.", "series": ["The 180° wall on (21-30), an IDB* with a kink every 2½ cells, whose step moves those kinks, in ZnO alloyed with Mg, in arrangement 1, changing the share of its Zn that is replaced", "The 180° wall on (21-30), an IDB* with a kink every 2½ cells, whose step moves those kinks, in ZnO with about 17% of its Zn replaced, in arrangement 1, changing the guests"], "lab_check": "No measured barrier or binding energy was found, nor any directly measured wall energy, so those are unchecked. The main method met five of six marks on walls' structure and gap, which were set beforehand. At GaN's (10-10) wall one domain's Ga layers lie 7.5 pm along c from the other's N layers, against a measured 8 ± 1 (7% less), and the wall expands by 4.7 pm, against 0 ± 4, which is the miss (1.7% of the planes' spacing; Labat et al., doi:10.1021/acsnano.5b03857). That plane is lower than (11-20), as is seen. The gap there is unchanged within 0.4%, where luminescence suggests a fall of 0.55% (arXiv:1607.04036). That met its mark only barely, so small changes of a gap shouldn't be trusted. In GaN with 31% Sc, the steps between facing columns are 2% larger for the metals, and 15% smaller for N, than those imaged in a film that its authors modelled at that share (arXiv:2312.08645).", "wall_energy_mJ_per_m2": {"r²SCAN+rVV10": 200, "r²SCAN": 182, "PBEsol": 177, "LDA": 203, "HSE06": 160}, "agreement": "The methods agree on the sign of the wall's energy, and span 21% of the largest value.", "frame": "The wall lies in the xy plane, with the domain A above it and B below, and a step moves it upwards, so that B grows. From the non-polar parent, A's cations are shifted against its anions towards +x, and B's towards −x, and at a 90° wall both towards +z as well. A row is a line of atoms along x.", "steps": [{"band": 1, "cations_in_the_rows_that_reverse": {"Zn": 3, "Mg": 1}, "barrier_upwards_and_downwards_eV": {"r²SCAN+rVV10": [0.444, 0.473], "r²SCAN": [0.44, 0.468], "PBEsol": [0.438, 0.46], "LDA": [0.48, 0.499], "HSE06": [0.439, 0.466]}}, {"band": 2, "cations_in_the_rows_that_reverse": {"Zn": 3, "Mg": 1}, "barrier_upwards_and_downwards_eV": {"r²SCAN+rVV10": [0.469, 0.451], "r²SCAN": [0.464, 0.447], "PBEsol": [0.456, 0.444], "LDA": [0.495, 0.488], "HSE06": [0.463, 0.45]}}, {"band": 3, "cations_in_the_rows_that_reverse": {"Zn": 3, "Mg": 1}, "barrier_upwards_and_downwards_eV": {"r²SCAN+rVV10": [0.445, 0.455], "r²SCAN": [0.444, 0.454], "PBEsol": [0.438, 0.444], "LDA": [0.484, 0.485], "HSE06": [0.455, 0.46]}}], "in_r²SCAN+rVV10": {"lattice_Å": {"a": 3.232, "c": 5.179}, "shift_between_the_domains_as_a_share_of_the_pure_host's": 0.984, "wall's_area_in_the_cell_Å2": 88.6, "pure_host's_wall_energy_mJ_per_m2": 209, "bonds_and_charges": {"about": "An ion's neighbours are the counter-ions within 1.27 times the mean of its three shortest bonds.", "in_a_single_domain": {"Zn": {"ions_by_number_of_neighbours": {"4": 90}, "shortest_mean_longest_bond_Å": [1.959, 1.969, 1.982], "least_and_most_Bader_charge": [1.27, 1.29]}, "O": {"least_and_most_Bader_charge": [-1.6, -1.29]}, "Mg": {"ions_by_number_of_neighbours": {"4": 18}, "shortest_mean_longest_bond_Å": [1.951, 1.959, 1.968], "least_and_most_Bader_charge": [1.73, 1.74]}}, "within_2.9_Å_of_the_walls": {"Zn": {"ions_by_number_of_neighbours": {"4": 40}, "shortest_mean_longest_bond_Å": [1.927, 1.968, 2.039], "least_and_most_Bader_charge": [1.27, 1.29]}, "O": {"least_and_most_Bader_charge": [-1.6, -1.29]}, "Mg": {"ions_by_number_of_neighbours": {"4": 8}, "shortest_mean_longest_bond_Å": [1.929, 1.956, 1.997], "least_and_most_Bader_charge": [1.73, 1.74]}}}}, "gap_on_the_k-mesh,_which_misses_Γ,_in_a_single_domain_and_with_the_walls_eV": {"r²SCAN+rVV10": [2.38, 2.39], "HSE06": [3.62, 3.63]}, "structure_in_r²SCAN+rVV10": {"about": "The atoms within 2.9 Å of the plane where the domains were joined, in Å.", "cell": [[10.358, 0.0, 0.0], [0.0, 8.55, 0.0], [-0.006, 3.056, 28.71]], "atoms": ["Zn -0.333 2.442 -2.848", "O 2.862 2.438 -2.875", "Zn 4.841 2.448 -2.854", "O 8.048 2.447 -2.857", "Zn 2.256 4.265 -2.504", "O 0.275 4.275 -2.507", "Zn 7.425 4.273 -2.496", "O 5.452 4.281 -2.500", "Zn -0.366 7.939 -1.792", "O 2.881 7.917 -1.812", "Mg 4.844 7.947 -1.795", "O 8.016 7.936 -1.792", "Zn 2.290 1.190 -1.494", "O 0.260 1.208 -1.459", "Zn 7.443 1.227 -1.471", "O 5.413 1.219 -1.460", "Zn -0.300 4.915 -0.757", "O 2.832 4.899 -0.751", "Zn 4.865 4.911 -0.746", "O 8.030 4.892 -0.749", "Mg 2.275 6.722 -0.396", "O 0.280 6.726 -0.401", "Zn 7.444 6.694 -0.389", "O 5.408 6.733 -0.382", "Zn 0.331 1.831 0.403", "O 2.363 1.810 0.380", "Mg 5.474 1.848 0.388", "O 7.469 1.820 0.405", "Zn 2.882 3.639 0.755", "O -0.258 3.642 0.744", "Zn 8.069 3.621 0.751", "O 4.915 3.657 0.756", "Zn 0.317 7.342 1.471", "O 2.346 7.315 1.464", "Zn 5.489 7.324 1.496", "O 7.515 7.334 1.461", "Zn 2.936 0.585 1.800", "O -0.291 0.614 1.797", "Mg 8.106 0.605 1.782", "O 4.916 0.614 1.796", "Zn 0.335 4.267 2.492", "O 2.310 4.278 2.506", "Zn 5.520 4.282 2.497", "O 7.496 4.269 2.504", "Mg 2.924 6.103 2.867", "O -0.260 6.106 2.861", "Zn 8.117 6.099 2.835", "O 4.885 6.099 2.877"]}, "run_times": ["r²SCAN+rVV10 relaxation of the unit cell, with starts or steps proposed by the learned potential PET-MAD, and its Berry phases (4 atoms): 22 s on 8 vCPUs (AMD EPYC).", "r²SCAN+rVV10 relaxations and elastic bands of a clean wall in the DFT code, with starts or steps proposed by the learned potential PET-MAD (108 atoms): 1,025 s on 8 vCPUs (AMD EPYC).", "r²SCAN+rVV10 single points, with a search for lower electronic states (108 atoms): 145 s on 8 vCPUs (AMD EPYC).", "r²SCAN+rVV10 relaxations of the alloy's two single domains, in the DFT code, with starts or steps proposed by the learned potential PET-MAD (216 atoms): 213 s on 16 vCPUs (AMD EPYC).", "r²SCAN+rVV10 relaxations of the alloy with the wall at one place, in the DFT code, with starts or steps proposed by the learned potential PET-MAD, 5 runs (216 atoms): 194 to 403 s each on 16 vCPUs (AMD EPYC 9755, Intel Xeon, Intel Xeon 6975P-C, Intel Xeon Platinum 8488C).", "r²SCAN+rVV10 elastic bands of one step of the wall, in the DFT code, with starts or steps proposed by the learned potential PET-MAD, 3 runs (216 atoms): 1,519 to 2,271 s each on 16 vCPUs (AMD EPYC 9755, Intel Xeon 6975P-C).", "r²SCAN+rVV10 single points, with a search for lower electronic states (216 atoms): 1,399 s on 16 vCPUs (Intel Xeon).", "r²SCAN relaxation of the unit cell, with starts or steps proposed by the learned potential PET-MAD, and its Berry phases (4 atoms): 23 s on 8 vCPUs (AMD EPYC).", "r²SCAN single points, with a search for lower electronic states (216 atoms): 688 s on 16 vCPUs (Intel Xeon).", "PBEsol relaxation of the unit cell, with starts or steps proposed by the learned potential PET-MAD, and its Berry phases (4 atoms): 19 s on 8 vCPUs (AMD EPYC).", "PBEsol single points, with a search for lower electronic states (216 atoms): 412 s on 16 vCPUs (AMD EPYC).", "LDA relaxation of the unit cell, with starts or steps proposed by the learned potential PET-MAD, and its Berry phases (4 atoms): 22 s on 8 vCPUs (AMD EPYC).", "LDA single points, with a search for lower electronic states (216 atoms): 501 s on 16 vCPUs (AMD EPYC).", "HSE06 relaxation of the unit cell, with starts or steps proposed by the learned potential PET-MAD (4 atoms): 25 s on 8 vCPUs (AMD EPYC).", "HSE06 single points, with a search for lower electronic states (216 atoms): 8,092 s on 32 vCPUs (Intel Xeon)."]}